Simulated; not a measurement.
{"formula": "Na3Sc2RuO6", "space_group": "C2/m", "property": "effective masses", "method": {"name": "r²SCAN without spin–orbit coupling or phonons, as the bare bands' conductivity masses, averaged over each edge's carriers at 300 K", "program": "The DFT code and BoltzTraP2 26.3.1"}, "notes": ["A carrier's mass is the harmonic mean over directions.", "The distance to the next band is the least at one k-point, among the states within 0.1 eV of the edge.", "A density-of-states mass is that of one band with both spins which would hold as many carriers.", "The moments are held in their order, which a real crystal may have lost at 300 K. Another order, even of nearly the same energy, can halve or double a heavy mass.", "Coordinates of k are in the reciprocal axes of the conventional cell.", "The remaining notes are on the crystal's structure and ground state.", "r²SCAN can choose the wrong magnetic order, or give one to a crystal that really has none."], "caution": "Some of these results are doubtful; see the notes after them.", "values": {"electron_mass_mₑ": 18, "electron_masses_by_direction_mₑ": {"at 4° from [101]": 9.5, "along b": 27, "at 7° from [10−1]": 34}, "electron_density_of_states_mass_mₑ": 10, "effective_density_of_conduction_states_at_300_K_per_cm3": 8.1e+20, "conduction_bottom_at": "near k = (0.55, 0.01, −0.41)", "distance_to_the_next_conduction_band_of_its_spin_eV": 1.86, "distance_to_the_conduction_bottom_of_the_other_spin_eV": 1.65, "hole_mass_mₑ": 4.3, "hole_masses_by_direction_mₑ": {"at 6° from a": 2.9, "along b": 4.1, "at 6° from the normal to the ab plane": 9.2}, "hole_density_of_states_mass_mₑ": 3.8, "effective_density_of_valence_states_at_300_K_per_cm3": 1.8e+20, "valence_top_at": "zone-boundary point k = (0, 1, 0)", "distance_to_the_next_valence_band_of_its_spin_eV": 0.06, "distance_to_the_valence_top_of_the_other_spin_eV": 0.35}, "structure": {"cell": {"a": 5.381, "b": 9.318, "c": 5.692, "beta": 108.34}, "sites": [["Na", "2a", 0, 0, 0], ["Na", "4g", 0, 0.3357, 0], ["Sc", "4h", 0, 0.1668, 0.5], ["Ru", "2d", 0, 0.5, 0.5], ["O", "4i", 0.2366, 0, 0.7088], ["O", "8j", 0.2361, 0.3336, 0.7093]], "relaxed_in": "r²SCAN", "starting_structure": "a calculated one from the Alexandria database"}, "ground_state": {"method": "r²SCAN", "program": "dft", "energy_above_hull_meV_per_atom": 33, "magnetic_order": "ferromagnetic", "kind_of_order_is_decided_in_this_method": false}, "notes_on_the_results": {"notes": ["The gap of these bands, 0.55 eV, is well under HSE06's, 2.12, but HSE06 can overstate the gaps of such compounds, so either may be the nearer.", "The real crystal may be a metal, without these band edges.", "The remaining notes are on the crystal's structure and ground state.", "The magnetic order is undecided, since the lowest states are too close to rank with confidence.", "The gap depends on the order: in r²SCAN and on the same k-points, another state, with opposed spins and no net moment, has a gap that is 0.10 eV wider.", "Without a U, the gap in r²SCAN of a compound with moments on an open d shell can be several times too narrow.", "The ground state leaves out spin–orbit coupling, which is strong on Ru, and can change or remove the moments, and with them the order and any gap."], "on_the_method": {"known_error": "We have no test on magnets or on bands as narrow as its electrons' and holes', whose masses depend strongly on the functional, and whose real carriers often hop as small polarons."}}, "run_times": {"this_property": ["r²SCAN single point with band energies, 6 runs (12 atoms, 294 k-points, spin-polarised): from 11 s (bands at 129 k-points) to 43 s (bands at 320 k-points) on 16 vCPUs (Intel Xeon), summing to 2.5 min.", "BoltzTraP2, band interpolation and Boltzmann transport (12 atoms, 5 bands, 406 irreducible k-points): 8 s on 4 vCPUs (AMD EPYC).", "Together these used 41 vCPU-minutes."]}}